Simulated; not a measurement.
{"formula": "MgPd4Cu", "space_group": "C2/m", "property": "electric field gradients and quadrupole couplings", "method": {"name": "r²SCAN", "program": "our DFT code", "known_error": "In our tests on 74 crystals, 83 quadrupole couplings of various elements lay typically 10% from the measured ones, and within 25% four times in five, though small ones can be far off."}, "notes": ["The gradients are for atoms at rest. Vzz is the tensor's principal value of largest size. A coupling is the size of eQVzz/h, for the isotope's tabulated quadrupole moment Q (Stone, IAEA, INDC(NDS)-0833, 2021). A site's number counts its element's sites in the structure's order."], "caution": "Some of these results are doubtful; see the notes after them.", "values": {"sites": {"Mg": {"Vzz_1e21_V_per_m2": -0.2, "asymmetry": 0.07, "isotope": "25Mg", "quadrupole_coupling_size_MHz": 0.962, "highest_NQR_line_MHz": 0.288}, "Pd1": {"Vzz_1e21_V_per_m2": 2.58, "asymmetry": 0.21, "isotope": "105Pd", "quadrupole_coupling_size_MHz": 41.2, "highest_NQR_line_MHz": 12.2}, "Pd2": {"Vzz_1e21_V_per_m2": 2.66, "asymmetry": 0.48, "isotope": "105Pd", "quadrupole_coupling_size_MHz": 42.4, "highest_NQR_line_MHz": 12.2}, "Cu": {"Vzz_1e21_V_per_m2": 0.99, "asymmetry": 0.31, "Vzz_axis": "towards a neighbouring Mg", "isotope": "63Cu", "quadrupole_coupling_size_MHz": 5.28, "highest_NQR_line_MHz": 2.68}}}, "structure": {"cell": {"a": 11.026, "b": 2.87, "c": 5.682, "beta": 105}, "sites": [["Mg", "2a", 0, 0, 0], ["Pd", "4i", 0.3384, 0, 0.1742], ["Pd", "4i", 0.3432, 0, 0.6666], ["Cu", "2c", 0, 0, 0.5]], "relaxed_in": "r²SCAN", "starting_structure": "a calculated one from the Alexandria database"}, "ground_state": {"method": "r²SCAN", "program": "our DFT code", "energy_above_hull_meV_per_atom": 36, "magnetic_order": "none"}, "notes_on_the_results": {"notes": ["At Cu, a coarser mesh of k-points changes the gradient by 5%.", "By Löwdin's projections, Cu's d orbitals hold 9.77 electrons, and dxy + dx²−y² − (dxz + dyz)/2 − dz² is 0.00, with z along the axis of Vzz. These counts move charge from anions to cations, so they compare only between sites with like neighbours, and to about 0.03 electron. A positive imbalance makes Vzz more positive, but uneven p orbitals, which aren't counted, often outweigh it.", "The gradient at Pd1 and Pd2 is what is left of large parts that cancel. In our repeats of gradients over 0.3 × 10²¹ V/m² that passed our other checks, our DFT code's and VASP's sizes differed by over a quarter at 3 of 36 sites of Pd and 12 of 55 of Pt.", "At Mg, Pd1 and Pd2, a coarser mesh of k-points may change the gradient by up to a quarter, or by 0.04 × 10²¹ V/m² where it is small."]}, "run_times": {"this_property": ["Our DFT code, r²SCAN single point with electric field gradients, 2 runs (6 atoms): 21 s (2,304 k-points) and 38 s (4,500 k-points) on 16 vCPUs (AMD EPYC).", "Our DFT code, r²SCAN single point (6 atoms, 972 k-points): 45 s on 4 vCPUs (AMD EPYC).", "Together these used 19 vCPU-minutes."]}}